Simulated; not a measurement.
{"reaction": "SiCl2(NCMe) → SiCl2 + MeCN", "what": "Loss of NCMe from (acetonitrile)dichlorosilicon as a neutral molecule, in the gas", "ligands": {"NCMe": "acetonitrile"}, "about": "Each species is calculated as one uncharged molecule in vacuum, in its lowest form found, whatever its form in a real solid, liquid or vapour. Molecules are chosen to fill series, and some have never been made.", "series": ["Loss of NCMe from MCl2(NCMe) as a neutral molecule, in the gas", "Loss of L from SiCl2L as a neutral molecule, in the gas"], "method": {"program": "The DFT code, in Gaussian basis sets, with all electrons and scalar relativity (X2C).", "structures": "Shapes, conformers and spins were searched with the learned potential OrbMol-v2. The lowest few of each spin were then relaxed in PBE0-D3(BJ), which also gave the harmonic vibrations. That used x2c-TZVPPall on C and H, and the energies' basis on other atoms.", "energies": "Single points on those structures, each with a search for lower electronic states, in x2c-TZVPPall (quadruple zeta from K on) with added diffuse functions, and with no counterpoise correction. Open shells are unrestricted, and so is a singlet where that lowers it. Each species has the spin that is lowest in ωB97M-V, which is the main method. ωB97M(2) is a double hybrid.", "CCSD(T)": "On restricted Hartree–Fock orbitals, in x2c-TZVPPall, plus MP2's change on going to x2c-QZVPPall with added diffuse functions. Hf to Hg instead have cc-pwCVTZ-PP and cc-pwCVQZ-PP, with core potentials. The valence is correlated, with any shells just under it, and the rest is frozen. It isn't extrapolated to a complete basis.", "thermal_terms": "An ideal gas at 1 bar, of rigid rotors with PBE0-D3(BJ)'s unscaled harmonic vibrations. The entropy of modes under about 100 cm⁻¹ is damped by Grimme's formula. Only one conformer counts, so entropies and free energies of floppy molecules are rough. All the methods share these terms, and the spin–orbit shift.", "charges_and_bond_orders": "Intrinsic charges and spin populations come from the DFT code's own form of intrinsic atomic orbitals, and bond orders are Wiberg–Mayer indices in similar orbitals.", "spin_orbit_coupling": "Only degenerate radicals' first-order lowering is counted, from their PBE0 orbitals, or for a free atom from the DFT code's built-in PBE atom."}, "check_against_measurements": "This reaction counts as unchecked, as the check had too few cases like it. On 25 measured binding enthalpies of neutral ligands (mostly CO on transition metals, and amines and ethers on group 13), ωB97M-V is off by a mean of 13 kJ/mol (12%), and misses the marks that were set beforehand.", "check_of_the_search": "Of 139 random reactions that were searched again, with 2.5 times the effort and other random starts, 0 of 263 species and 2 of 32 saddles came out over 4 kJ/mol lower. The largest fall in a barrier was 41 kJ/mol (13%). The reaction enthalpies moved by a mean of 0.1 kJ/mol (0.04%). That leaves out 1 whose repeat hadn't ended.", "products_less_reactants": {"enthalpy_at_298_K_kJ_per_mol": {"ωB97M-V": 36.9, "PBE0-D3(BJ)": 49.9, "r²SCAN-D4": 50.5, "ωB97M(2)": 37.6, "CCSD(T)": 34.2}, "agreement": "The 5 values agree on its sign. They span 16 kJ/mol, or 44% of ωB97M-V's.", "its_parts_kJ_per_mol": {"ωB97M-V electronic energy": 42.5, "spin–orbit shift": 0.0, "PBE0-D3(BJ) zero-point energy": -4.7, "heating to 298 K": -0.9}, "PBE0-D3(BJ)_entropy_at_298_K_J_per_mol_K": 135, "ωB97M-V_Gibbs_energy_at_1_bar_kJ_per_mol": {"298 K": -3, "500 K": -33, "700 K": -62}, "D3(BJ)_dispersion's_part_of_PBE0's_value_kJ_per_mol": 8.3}, "the_broken_bond_in_PBE0-D3(BJ)": {"ligand": "NCMe", "distances_Å": {"Si–N": 1.999}, "bond_order": 0.52, "relaxed_force_constant_N_per_m": 60, "ligand's_intrinsic_charge_e": 0.24, "ligand's_Bader_charge_e": -0.02, "electronic_energy_to_part_the_unrelaxed_fragments_kJ_per_mol": 60, "their_relaxation_afterwards_kJ_per_mol": {"the rest": -4, "the ligand": 0}}, "ceilings_on_the_rate": {"method": "A rough ceiling, as no path was searched: the equilibrium constant, times the rate at which the two products would rejoin if every collision of hard spheres 5 Å across did so, and at most kT/h. A barrier to rejoining, a change of spin or the need to line up makes the real rate lower, perhaps by powers of ten. It's the forward rate alone, in the high-pressure limit, so a small molecule at a reactor's pressure can be far slower, and a surface far faster. The rates aren't checked against measurements, and an error of 10 kJ/mol changes one 8-fold at 300 °C. The methods share their entropies, whose error can be tenfold too, and isn't in the spread.", "200 °C": {"log10_of_the_rate_per_s": {"ωB97M-V": 13.0, "PBE0-D3(BJ)": 11.6, "r²SCAN-D4": 11.5, "ωB97M(2)": 13.0, "CCSD(T)": 13.0}, "spread_across_methods_in_powers_of_ten": 1.5, "at the cap that kT/h sets": ["ωB97M-V", "CCSD(T)"]}, "300 °C": {"log10_of_the_rate_per_s": {"ωB97M-V": 13.1, "PBE0-D3(BJ)": 12.6, "r²SCAN-D4": 12.5, "ωB97M(2)": 13.1, "CCSD(T)": 13.1}, "spread_across_methods_in_powers_of_ten": 0.6, "at the cap that kT/h sets": ["ωB97M-V", "ωB97M(2)", "CCSD(T)"]}, "400 °C": "In every method it's at the cap that kT/h sets, 10^13.1 per s, so the energies don't limit it."}, "species": [{"species": "SiCl2(NCMe)", "name": "(acetonitrile)dichlorosilicon", "formula": "C2H3Cl2NSi", "spin": "singlet", "starts_relaxed": {"by the learned potential": 48, "by DFT, until clearly higher": 1}, "in_PBE0-D3(BJ)": {"bonds_to_the_centre": [{"ligand": "Cl", "count": 2, "distances_Å": {"Si–Cl": 2.131}, "bond_order": 0.88, "relaxed_force_constant_N_per_m": 186, "ligand's_intrinsic_charge_e": -0.38}, {"ligand": "NCMe", "count": 1, "distances_Å": {"Si–N": 1.999}, "bond_order": 0.52, "relaxed_force_constant_N_per_m": 60, "ligand's_intrinsic_charge_e": 0.24}], "angles_degrees": {"Cl–Si–Cl": [101], "Cl–Si–N": [91]}, "centre's_charge_e": {"intrinsic": 0.52, "Bader": 1.57}, "dipole_moment_D": 8.78, "highest_filled_level_eV": -6.18, "orbital_gap_eV": 4.87, "zero_point_energy_kJ_per_mol": 131.2, "entropy_at_298_K_J_per_mol_K": 390, "strongest_harmonic_infrared_bands_[cm⁻¹,km/mol]": [[293, 36], [462, 157], [482, 73], [1453, 27], [2408, 31]], "atoms_Å": "Si 0.000 0.000 0.000; Cl -0.035 -0.765 1.989; Cl 0.044 2.098 0.372; C 4.492 -0.463 -0.588; C 3.102 -0.247 -0.280; N 1.997 -0.074 -0.033; H 4.583 -0.983 -1.543; H 4.949 -1.067 0.196; H 5.005 0.497 -0.648"}}, {"species": "SiCl2", "name": "silicon dichloride", "formula": "Cl2Si", "spin": "singlet", "spins_tried": ["singlet", "triplet"], "starts_relaxed": {"by the learned potential": 14, "by DFT, until clearly higher": 6}, "in_PBE0-D3(BJ)": {"bonds_to_the_centre": [{"ligand": "Cl", "count": 2, "distances_Å": {"Si–Cl": 2.078}, "bond_order": 1.06, "relaxed_force_constant_N_per_m": 239, "ligand's_intrinsic_charge_e": -0.29}], "angles_degrees": {"Cl–Si–Cl": [101]}, "centre's_charge_e": {"intrinsic": 0.58, "Bader": 1.5}, "dipole_moment_D": 0.9, "highest_filled_level_eV": -7.79, "orbital_gap_eV": 4.89, "zero_point_energy_kJ_per_mol": 7.3, "entropy_at_298_K_J_per_mol_K": 282, "strongest_harmonic_infrared_bands_[cm⁻¹,km/mol]": [[196, 2], [512, 273]], "atoms_Å": "Si 0.000 0.000 0.000; Cl -1.897 -0.780 0.335; Cl 0.814 -1.434 -1.265"}}, {"species": "MeCN", "name": "acetonitrile", "formula": "C2H3N", "smiles": "CC#N", "spin": "singlet"}], "run_times": ["search over shapes, conformers and spins, with the learned potential OrbMol-v2, 3 runs (3 to 9 atoms): 11 to 60 s each on 4 vCPUs (AMD EPYC).", "PBE0-D3(BJ) relaxations and vibrations, in the DFT code, 3 runs (3 to 9 atoms): 22 to 145 s each on 4 vCPUs (AMD EPYC).", "single points in four functionals, with PBE0's charges and bond orders, in the DFT code, 3 runs (3 to 9 atoms): 12 to 63 s each on 4 vCPUs (AMD EPYC).", "CCSD(T) in a triple-zeta basis, and MP2 in a quadruple-zeta one, in the DFT code (9 atoms): 33 s on 16 vCPUs (AMD EPYC).", "CCSD(T) in a triple-zeta basis, and MP2 in a quadruple-zeta one, in the DFT code, 2 runs (3 to 6 atoms): 5 to 6 s each on 4 vCPUs (AMD EPYC).", "PBE0-D3(BJ) single points of the two unrelaxed fragments, in the DFT code (3 atoms): 5 s on 4 vCPUs (AMD EPYC)."]}